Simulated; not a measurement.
{"step": "SiCH3* + H* → CH4* + Si*", "face": "Mo₅Si₃(110)", "about": "Part of a network of reactions for the thermal atomic layer deposition of Mo5Si3 on itself. The slab was cut from the crystal at rev-vdW-DF2's lattice (a = 9.661, c = 4.905 Å), and is 6.8 Å thick, with its lowest 39% of atoms held and Si outermost. In rev-vdW-DF2 it had the lowest surface energy of 18 endings of 3 low-index faces that aren't polar, each in its smallest cell, at chemical potentials midway between those of the film's equilibria with its two neighbouring solids. In rev-vdW-DF2's tests of this slab with Cl, CO and an adatom, a finer k-mesh than the energies' moved an energy of adsorption by up to 0.01 eV (0.7%), a wider cell (where the site was the same) by 0.010 eV (0.5%), and more held layers by 0.11 eV (5.8%), where the percentages are of those energies' mean size.", "method": "Plane-wave PAW DFT in our DFT code. rev-vdW-DF2 made the structures and vibrations, from starts that learned potentials proposed, and r²SCAN+rVV10, optB88-vdW and RPBE are single points on those structures. optB88-vdW is close kin to rev-vdW-DF2, so their agreement shows little, and RPBE has no dispersion, so it binds large fragments too weakly. A star marks what is adsorbed. Each fragment is alone in its cell on a clean face, where a film that grows is crowded and rough. Energies are electronic, with no zero-point energy unless they say so. The slab is Mo30Si24, with its lowest 21 atoms held, in a cell of 1.01 nm² by 25 Å, with a dipole correction. Its k-mesh is 2×2 shifted for structures and 3×3 for energies, which are extrapolated from a Gaussian smearing of 0.2 eV. Each energy had a search for lower electronic states. rev-vdW-DF2's also tested for a magnet, and the other methods have spin only where it found one. Wavenumbers are with the slab held still, so by the reduced mass the stretch of a bond to one of its atoms is too low, by up to about half where that atom is much the lighter. Reactants and products are each at their lowest found, and apart, from runs that aren't among those timed here. Atoms count as bonded within 1.22 times the sum of their covalent radii plus 0.1 Å, and hollows of different stacking aren't told apart.", "search": "The learned potential PET-MAD began 36 scans and 80 guesses with the bonds half made, and refined the lowest, which it also tried at 24 other places. Another learned potential climbed from 32 copies of the lowest tops. DFT tried 4 of the lowest paths, and a lower one may exist. Moves between sites and conformers are taken to be faster than the step. One calculator jumped between all these structures, which is the likely cause of any warning on its trajectory's energy.", "known_errors": ["Against 15 barriers of small molecules on Ru, Rh, Ir and NiAl, derived from measurements (three are those of functionals that match molecular beams, one of them RPBE), the mean absolute error was 0.41 eV (46% of the mean size) in rev-vdW-DF2, 0.50 (55%) in r²SCAN+rVV10, 0.35 (39%) in optB88-vdW and 0.16 (18%) in RPBE. On average rev-vdW-DF2 put the 7 from the gas 0.56 eV (77%) too low, the 5 splittings on the surface 0.29 eV (31%) too low and the 3 recombinations 0.28 eV (22%) too high. In rev-vdW-DF2, 29 differences between them of over 0.2 eV (0.87 on average) were 58% off, and 86% had the right sign. So rev-vdW-DF2 missed our pass mark (0.2 eV and 25%, with differences under 50% off and 85% right in sign). RPBE met it. Trends between faces are barely tested. No measured case had a halogen, a precursor or a large ligand, or was on Mo or a silicide.", "A random 162 steps were searched again on PET-MAD alone, about three times as hard and from another seed. In rev-vdW-DF2 its top was over 0.1 eV lower (about 14% of a typical barrier) in 24, and that much higher in 11. Only 10 of the lower ones were converged saddles that lead to the products, and those were at most 0.5 eV lower.", "As a test of the program alone, VASP made r²SCAN+rVV10 single points on the same structures for 1099 steps of smaller fragments without spin. Its barriers differed from our DFT code's by a mean 0.004 eV (0.6% of their mean size), and by at most 0.03."], "outcome": "The top is a saddle that was converged on DFT's forces, with a negative curvature along its mode. DFT relaxations from its two sides gave the structures before and after it. Those could stop at 0.05 eV/Å, so either may be a shelf and no true minimum.", "top_above_the_reactants_eV": {"rev-vdW-DF2": 2.63, "r²SCAN+rVV10": 2.88, "optB88-vdW": 2.7, "RPBE": 2.6, "range": "0.28 eV, 10% of their mean size (0.25 eV without RPBE)"}, "reaction_energy_eV": {"rev-vdW-DF2": 0.83, "r²SCAN+rVV10": 0.96, "optB88-vdW": 0.84, "RPBE": 0.6, "range": "0.36 eV, 45% of their mean size (0.13 eV without RPBE)", "signs": "agree"}, "rates": {"about": "By transition-state theory, at kT/h over the highest in free energy of the top and the two sides, with no tunnelling, diffusion or count of equivalent paths. Where two fragments meet, a constant is per site, and is to be multiplied by both coverages. The adsorbate's atoms vibrate harmonically on a rigid slab, with imaginary modes and those under 50 cm⁻¹ raised to that, which understates the entropy of what is loosely bound.", "°C": [200, 300, 400], "forward": {"rev-vdW-DF2_zero_point_change_to_the_top_eV": -0.08, "rev-vdW-DF2_prefactor_over_the_top_at_300_°C_per_s": "1.2e+13", "log10_rate_constant_per_s": {"rev-vdW-DF2": [-14.2, -9.4, -6.0], "r²SCAN+rVV10": [-16.8, -11.5, -7.8], "optB88-vdW": [-14.9, -9.9, -6.5], "RPBE": [-13.9, -9.1, -5.8], "range": [2.9, 2.4, 2.0], "range_without_RPBE": [2.6, 2.1, 1.8]}}, "backward": {"rev-vdW-DF2_zero_point_change_to_the_top_eV": -0.14, "rev-vdW-DF2_prefactor_over_the_top_at_300_°C_per_s": "3.3e+10", "log10_rate_constant_per_s": {"rev-vdW-DF2": [-7.2, -4.1, -1.9], "r²SCAN+rVV10": [-8.4, -5.1, -2.8], "optB88-vdW": [-7.7, -4.6, -2.3], "RPBE": [-9.4, -5.9, -3.5], "range": [2.2, 1.8, 1.6], "range_without_RPBE": [1.2, 1.0, 0.9]}}}, "in_rev-vdW-DF2": {"apart": {"SiCH3*": "Si to 2 Mo and 1 Si", "H*": "H to 2 Mo", "CH4*": "no bond to the slab", "Si*": "Si to 3 Mo and 3 Si"}, "along_the_path": {"before": {"eV_against_the_top_on_the_structures_mesh": -2.16, "parting_C1–Si5_Å": 1.89, "forming_C1–H6_Å": 3.3, "bonded": "Si to 3 Mo and 3 Si; H to 2 Mo"}, "top": {"eV_against_the_top_on_the_structures_mesh": 0.0, "parting_C1–Si5_Å": 2.21, "forming_C1–H6_Å": 1.49, "bonded": "Si to 1 Mo and 2 Si; H to 1 Mo"}, "after": {"eV_against_the_top_on_the_structures_mesh": -1.78, "parting_C1–Si5_Å": 4.39, "forming_C1–H6_Å": 1.1, "bonded": "Si to 3 Mo and 3 Si"}}, "at_the_top": {"bonds_to_the_slab_Å": {"Si5–Si(s)": [2.45, 2.48], "Si5–Mo(s)": [2.72], "H6–Mo(s)": [2.13]}, "own_bonds_Å": {"C1–H2": 1.1, "C1–H3": 1.1, "C1–H4": 1.1, "C1–Si5": 2.21, "Si5–H6": 1.75}, "bader_charge_e": 0.04, "bader_charges_e": {"C1": -0.35, "H2": 0.05, "H3": 0.04, "H4": 0.05, "Si5": 0.43, "H6": -0.17}, "work_function_eV": {"clean": 4.92, "with_it": 4.41}, "d_band_centre_of_the_bonded_atoms_when_clean_eV": -0.32, "largest_move_of_a_slab_atom_Å": 0.09, "wavenumbers_cm-1": "1248i 72 91 118 181 220 249 408 466 814 870 1110 1301 1395 1482 2923 3005 3059", "structure_Å": "C1 0.00 0.00 2.50; H2 -0.47 -0.67 3.23; H3 1.00 0.31 2.82; H4 -0.64 0.89 2.38; Si5 0.61 -1.60 1.10; H6 -0.21 -0.05 1.03; Si(s) 2.06 -1.23 -0.87; Mo(s) -0.69 -0.49 -1.01; Si(s) -1.20 -2.89 0.08"}}, "run_times": ["a search for a fragment's poses with the learned potential PET-MAD (59 atoms): 119 s on 16 vCPUs (AMD EPYC).", "a search for a step's saddles with the learned potential PET-MAD (60 atoms): 3,347 s on 16 vCPUs (AMD EPYC).", "rev-vdW-DF2 search for a saddle and its ends in our DFT code, with the learned potential PET-MAD choosing the steps, 2 runs (60 atoms): 393 to 1,745 s each on 16 vCPUs (AMD EPYC, Intel Xeon).", "rev-vdW-DF2 relaxation of a slab in our DFT code (54 atoms): 20 s on 16 vCPUs (AMD EPYC).", "rev-vdW-DF2 single point on a slab in our DFT code, with a search for lower electronic states, 3 runs (54 to 60 atoms): 17 to 552 s each on 16 vCPUs (AMD EPYC, Intel Xeon).", "r²SCAN+rVV10 single point on a slab in our DFT code, with a search for lower electronic states, 2 runs (54 to 60 atoms): 51 to 69 s each on 16 vCPUs (AMD EPYC).", "optB88-vdW single point on a slab in our DFT code, with a search for lower electronic states, 2 runs (54 to 60 atoms): 30 to 41 s each on 16 vCPUs (AMD EPYC, Intel Xeon).", "RPBE single point on a slab in our DFT code, with a search for lower electronic states, 2 runs (54 to 60 atoms): 35 to 41 s each on 16 vCPUs (Intel Xeon).", "searches for saddles and their ends with a learned potential, and not DFT (60 atoms): 20 s on one shared H100.", "rev-vdW-DF2 force constants of an adsorbate by finite differences in our DFT code (60 atoms): 374 s on 16 vCPUs (AMD EPYC)."]}